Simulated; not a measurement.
{"series": "Fe on Si's site in different crystals, at a charge of +1, as a scatterer of heat", "what_changes": "the host, in order of its own conductivity", "about": "These values are gathered from the members' own records, and the series may have further members that aren't given here. A pair of members is compared in the methods that have both. The methods disagree on it if two put it in opposite orders, each by more than any stated margin, and it's otherwise too close to tell if one is within that margin. Signs are counted likewise. A percentage is null where the mean size is within the margin. Agreement between methods doesn't show that they're right.", "quantities": [{"quantity": "the thermal resistivity that 1e20 defects per cm³ add at 300 K, in m K/kW", "methods_and_checks": ["Each value is from VASP's force constants in that method, our T-matrix for one defect, and phono3py's Boltzmann equation, with our own sum over the three lowest branches. HSE06 and PBEsol take part of their force constants from r²SCAN, so the three aren't independent. Scattering by free carriers is left out, and for dopants that give them the measured added resistivity is typically four times r²SCAN's. For other impurities r²SCAN's is typically off by a factor of 1.6, either way. Both missed our pass mark of 1.5. Defects nearly always lower the conductivity, so the tally of signs says little here."], "members": [{"member": "4H-SiC", "note": "It's at 2b (0.3333, 0.6667, 0.25).", "r²SCAN": 2.12}, {"member": "3C-SiC", "r²SCAN": 1.96, "HSE06": 2.07}]}, {"quantity": "the fall in the conductivity, as a mean over directions, at 300 K with 1e20 defects per cm³, in per cent", "methods_and_checks": ["Each value is from VASP's force constants in that method, our T-matrix for one defect, and phono3py's Boltzmann equation, with our own sum over the three lowest branches. HSE06 and PBEsol take part of their force constants from r²SCAN, so the three aren't independent. Scattering by free carriers is left out, and for dopants that give them the measured added resistivity is typically four times r²SCAN's. For other impurities r²SCAN's is typically off by a factor of 1.6, either way. Both missed our pass mark of 1.5. Defects nearly always lower the conductivity, so the tally of signs says little here."], "members": [{"member": "4H-SiC", "note": "It's at 2b (0.3333, 0.6667, 0.25).", "r²SCAN": 46.6}, {"member": "3C-SiC", "r²SCAN": 48.3, "HSE06": 51.7}]}, {"quantity": "the guest's mean stiffness against being moved alone, as a change in per cent from that of the atom that it replaces", "methods_and_checks": ["Each value is from VASP's force constants in that method, our T-matrix for one defect, and phono3py's Boltzmann equation, with our own sum over the three lowest branches. HSE06 and PBEsol take part of their force constants from r²SCAN, so the three aren't independent. Scattering by free carriers is left out, and for dopants that give them the measured added resistivity is typically four times r²SCAN's. For other impurities r²SCAN's is typically off by a factor of 1.6, either way. Both missed our pass mark of 1.5."], "members": [{"member": "4H-SiC", "note": "It's at 2b (0.3333, 0.6667, 0.25).", "r²SCAN": -19.0}, {"member": "3C-SiC", "r²SCAN": -20.0, "HSE06": -27.0}]}]}